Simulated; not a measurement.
{"formula": "Ni3Cu", "space_group": "Pmmm", "property": "orbital make-up of the electronic states", "method": {"name": "r²SCAN, with Löwdin's projections of the states", "program": "our DFT code", "known_error": "In our tests on 61 crystals, our DFT code and VASP agreed within 0.05 eV on a centre and 1 point on a share nine times in ten, but another choice of orbitals often changes a share by 10 to 60% of itself, and typically moves a centre by 0.1 eV, or by 0.3 for an early metal's d and 0.7 for a metal's p."}, "notes": ["Our DFT code projects the states on free atoms' orbitals, made orthogonal by Löwdin's method, and our own script averages over energy, so counts and shares are approximate.", "A shell's centre is the mean energy of the middle 80% of its filled states, over all its element's atoms, and its marks are the means around their 10% and 90% points. Its count includes its share of the bonds, so a formally empty shell has one too.", "Energies are from the Fermi level, and states are counted down to −12 eV. A shell may have gaps between its marks, so its centre is a mean and needn't be a level. Weight in a distant band can pull a mark far out, and the centre too.", "Densities of states are of both spins, and are converged to about 5%, except beside narrow peaks and in dips. Those at the Fermi level are averaged over about 0.1 eV, so beside a steep edge they take in its tail.", "The rest of the states lies in shells that aren't named, such as most elements' outer s, or in no orbital, as between the atoms. Most metals' empty p shells aren't projected on, so their neighbours' counts and shares take in part of that weight.", "The remaining notes are on the crystal's structure and ground state.", "r²SCAN can give a metal moments that are too large, or that the real one lacks, and can choose the wrong order."], "caution": "The crystal's structure or ground state is in some doubt; see the notes after the results.", "values": {"filled_shells": {"Ni 3d": {"electrons_per_atom": 8.8, "centre_eV": -2.13, "lower_mark_eV": -4.2, "upper_mark_eV": -0.6}, "Cu 3d": {"electrons_per_atom": 9.7, "centre_eV": -3.1, "lower_mark_eV": -4.6, "upper_mark_eV": -1.4}}, "states_at_the_fermi_level_per_eV_per_atom": 1.08, "mean_states_per_eV_per_atom_in_ranges_from_the_fermi_level": {"−1.5 to 0 eV": 1.89, "−0.3 to 0 eV": 1.05, "0 to 0.3 eV": 1.02, "0 to 1.5 eV": 0.55}, "shares_at_the_fermi_level_percent": {"Ni 3d": 84, "Cu 3d": 6, "the rest": 9}, "states_at_the_fermi_level_per_eV_per_atom_of_its_element": {"Ni 3d": 1.22, "Cu 3d": 0.27}}, "structure": {"cell": {"a": 2.476, "b": 3.488, "c": 4.965}, "sites": [["Ni", "1a", 0, 0, 0], ["Ni", "2t", 0.5, 0.5, 0.2452], ["Cu", "1c", 0, 0, 0.5]], "relaxed_in": "r²SCAN", "starting_structure": "a calculated one from the Alexandria database"}, "ground_state": {"method": "r²SCAN", "program": "our DFT code", "energy_above_hull_meV_per_atom": 44, "magnetic_order": "ferromagnetic"}, "notes_on_the_results": {"notes": ["Within 1.5 eV of the Fermi level the density of states, per eV and atom and averaged over about 0.1 eV, is highest (2.99) at −1.00 eV. Within 1.5 eV of the Fermi level it is lowest (0.27) at the upper end of that range.", "The remaining notes are on the crystal's structure and ground state.", "Another structure of this formula, one from Alexandria in space group R-3m, lies 18 meV per atom below the crystal."]}, "run_times": {"this_property": ["Our DFT code, r²SCAN single point with density of states (4 atoms, 980 k-points, 6,422-point k-mesh for the density of states, spin-polarised): 30 s on 16 vCPUs (AMD EPYC)."]}}